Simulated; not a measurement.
{"formula": "Co2ZrAl", "space_group": "Fm-3m", "property": "vacancy", "of": {"defect": "Zr vacancy", "charge": 0}, "method": {"name": "r²SCAN supercell, relaxed in a fixed cell", "program": "dft", "known_error": "In 25 pure metals the vacancy's energy was 0.3 eV from the measured one on average and up to 1.1 eV off; no alloy or metallic compound was checked, and of magnetic compounds only two oxides, whose O vacancies were 0.3 and 0.9 eV too high."}, "notes": ["It is in an antiferromagnetic supercell of 64 atoms that repeats every 10.5 Å.", "In the compound the chemical potential of Zr is at most its element's, and wherever it is lower, the vacancy costs less by as much.", "The remaining notes are on the crystal's structure and ground state.", "r²SCAN can give a metal moments that are too large, or that the real one lacks, and can choose the wrong order."], "caution": "The crystal's structure or ground state is in some doubt; see the notes after the results.", "structure": {"cell": {"a": 6.08}, "sites": [["Co", "8c", 0.25, 0.25, 0.25], ["Zr", "4a", 0, 0, 0], ["Al", "4b", 0.5, 0.5, 0.5]], "relaxed_in": "r²SCAN", "starting_structure": "a calculated one from the Materials Project"}, "values": {"formation_energy_with_its_atom_put_in_its_element_eV": 4.37, "the_same_with_no_atom_moved_eV": 4.85, "element_as": "ω-Zr (space group P6/mmm, lower in r²SCAN than its usual form)", "change_of_net_moment_muB": 0.0}, "ground_state": {"method": "r²SCAN", "program": "dft", "energy_above_hull_meV_per_atom": 0, "magnetic_order": "antiferromagnetic"}, "notes_on_the_results": {"notes": ["Relaxing moves the nearest atoms: 8 Co by 0.10 to 1.09 Å inwards; 6 Al by 0.11 Å outwards on average. The distances that shorten by 0.4 Å or more, to under 3.6 Å, are 12 Co–Co from 3.04 to 2.49 Å and 6 Co–Co from 4.30 to 2.52 Å.", "A learned potential (PET-OMat) gave DFT its first guess. It also pushed the atoms around this vacancy to look for other minima, and the lowest that it reached in that way led DFT to the form that counts. Such a search can miss a still lower one. Also relaxed: the same site from the undistorted crystal, 0.32 eV higher (its largest move is Co's 0.07 Å). That comparison is only on the relaxation's coarser k-points.", "The remaining notes are on the crystal's structure and ground state.", "In its magnetic order, a distortion strains the crystal by up to 2.1%, which is averaged out in the structure that is given."]}, "run_times": {"this_property": ["The learned potential PET-OMat, relaxations of a supercell with a vacancy (63 atoms, 1 defect position): 49 s on 16 vCPUs (AMD EPYC).", "r²SCAN relaxation in a fixed cell, 2 runs (3×3×3 k-mesh, spin-polarised): 1.9 min (64 atoms, 4 steps) and 3.3 min (63 atoms, 7 steps) on 16 vCPUs (AMD EPYC).", "r²SCAN single point (8 atoms, 1,536 k-points, spin-polarised): 13 s on 16 vCPUs (Intel Xeon).", "r²SCAN single point (8 atoms, 216 k-points, spin-polarised): 9 s on 4 vCPUs (Intel Xeon 6975P-C).", "r²SCAN single point, 2 runs (63 atoms, spin-polarised): 88 s (3×3×3 k-mesh) and 5.5 min (192 k-points) on 16 vCPUs (AMD EPYC).", "r²SCAN relaxation in a fixed cell (63 atoms, 3×3×3 k-mesh, spin-polarised, 5 steps): 6 s on one H100 GPU.", "Together these used 3.5 vCPU-hours and 6 s of an H100.", "Its runs, timed or not, include those on the perfect crystal, but not any shared ones behind its element's energy."]}}